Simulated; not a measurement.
{"formula": "Sr2AlMoO6", "space_group": "I4/mmm", "property": "band gap and magnetic moments under pressure", "method": {"name": "r²SCAN+U (U = 2.7 eV on Mo), from cells of slightly less and more volume with the shape and atoms relaxed, at 0 K", "program": "dft", "known_error": "In our tests of r²SCAN on nine mostly stiff crystals without moments, the gap's dE/d ln V was on average 1.0 eV from the measured one and its dE/dP 7 meV per GPa, though a soft crystal's error per GPa can be many times that, and those tests say nothing of a magnet's slopes."}, "notes": ["The remaining notes are on the crystal's structure and ground state.", "The gap in r²SCAN+U may be too narrow, but a U on Mo or W can also open a gap in a crystal that is really a metal.", "r²SCAN+U can choose the wrong magnetic order, or give one to a crystal that really has none.", "A U can give moments to a compound with one d electron that really has none, as it does the metal SrVO₃, and VO₂, whose ions really pair."], "values": {"gap_slope_with_pressure_meV_per_GPa": -8.2, "gap_slope_with_log_volume_eV": 1.51, "least_direct_gap_slope_with_log_volume_eV": 1.51, "log_moment_slope_with_log_volume": 0.41, "hydrostatic_bulk_modulus_GPa": 185}, "structure": {"cell": {"a": 5.529, "c": 7.614}, "sites": [["Sr", "4d", 0, 0.5, 0.25], ["Al", "2a", 0, 0, 0], ["Mo", "2b", 0, 0, 0.5], ["O", "4e", 0, 0, 0.2507], ["O", "8h", 0.2439, 0.2439, 0]], "relaxed_in": "r²SCAN+U (U = 2.7 eV on Mo)", "starting_structure": "a calculated one from the Alexandria database"}, "ground_state": {"method": "r²SCAN+U", "program": "dft", "energy_above_hull_meV_per_atom": 0, "band_gap_eV": 0.83, "magnetic_order": "antiferromagnetic"}, "notes_on_the_results": {"notes": ["With 2% less and more volume (steps of 0.02 in ln V), and the shape and atoms relaxed, in the same magnetic order, the pressure changes by +3.85 and −3.53 GPa, which is a bulk modulus of 185 GPa. Each 1% of volume changes a by 0.34% and c by 0.31%.", "The r²SCAN+U gap changes by −30 meV when squeezed and by +30 meV when stretched, so dE/d ln V is 1.51 eV and dE/dP is −8.2 meV per GPa.", "The gap stays direct, so the least direct gap has nearly the same slope.", "The integral of the spin density's size, which is 0.11 μB per atom, changes by −0.80% when squeezed and by +0.82% when stretched, so d ln m/d ln V is 0.41.", "The remaining notes are on the crystal's structure and ground state.", "The crystal's relaxation began in space group C2/m with 10 atoms in the primitive cell, and ended within 0.03 Å of the higher symmetry of space group I4/mmm.", "Against the structure on which the magnetic orders were first compared, the lowest one's relaxation shifts atoms by up to 0.06 Å."]}, "run_times": {"this_property": ["r²SCAN+U relaxation in a fixed cell, 11 runs (20 atoms, 168 k-points, spin-polarised): from 27 s (1 step) to 95 s (7 steps) on 16 vCPUs (AMD EPYC), summing to 10 min.", "r²SCAN+U single point with band energies, 3 runs (20 atoms, 168 k-points, bands at 102 k-points, spin-polarised): 36 to 48 s each on 16 vCPUs (AMD EPYC), summing to 2.1 min.", "Together these used 3.3 vCPU-hours."]}}